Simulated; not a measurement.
{"formula": "KHC3O2", "space_group": "P2_1/c", "property": "electronic permittivity and Born charges", "method": {"name": "HSE06 perturbation theory, with the ions held, on the structure from r²SCAN", "program": "dft", "known_error": "In our tests of HSE06 on 19 crystals without moments, the electronic permittivity was typically 2% from the measured one, and at worst 35% too low, but no tested crystal was molecular or hydrogen-bonded."}, "notes": ["The indices and the reflectance, at normal incidence, hold well below the gap and above the vibrations, and the polarisability is by Clausius and Mossotti's relation. A single permittivity is a mean over directions, and the single index and the reflectance follow from the mean electronic permittivity. The principal indices are listed lowest first, and the birefringence is their spread.", "Tensors have x along a and y in the plane of a and b, and a Born tensor is that of the atom at its site's listed position, with a row for each direction of the field. An element's sites are numbered in the structure's order.", "The structure's stability wasn't tested in HSE06.", "The remaining notes are on the crystal's structure and ground state.", "The gap in r²SCAN is typically 20 to 30% too narrow, by our tests."], "structure": {"cell": {"a": 3.93, "b": 11.183, "c": 8.36, "beta": 103.4}, "sites": [["K", "4e", 0.2435, 0.1642, 0.46], ["H", "4e", 0.3204, 0.6546, 0.6852], ["C", "4e", 0.3001, 0.6055, 0.4348], ["C", "4e", 0.4025, 0.5894, 0.6053], ["C", "4e", 0.4057, 0.5103, 0.3226], ["O", "4e", 0.1316, 0.6951, 0.367], ["O", "4e", 0.3172, 0.5278, 0.17]], "relaxed_in": "r²SCAN", "starting_structure": "a measured one from the Crystallography Open Database"}, "values": {"electronic_permittivity": 2.73, "refractive_index": 1.65, "principal_refractive_indices": [1.514, 1.653, 1.778], "birefringence": 0.265, "reflectance_below_the_gap": 0.06, "electronic_polarisability_Å3_per_formula_unit": 7.8, "electronic_permittivity_tensor": [[2.34, 0, 0.19], [0, 2.73, 0], [0.19, 0, 3.12]], "born_charges_e": [{"site": "K", "mean": 1.29, "tensor": [[1.14, -0.1, 0.07], [0.01, 1.34, 0.31], [0.02, -0.03, 1.39]]}, {"site": "H", "mean": 0.1, "tensor": [[0.17, 0.1, 0.03], [0.1, 0.09, -0.01], [0.07, 0.03, 0.05]]}, {"site": "C1", "mean": 1.18, "tensor": [[0.64, -0.52, 0.39], [-0.6, 1.4, -0.81], [0.59, -0.98, 1.5]]}, {"site": "C2", "mean": -0.97, "tensor": [[-0.68, 0.13, -0.34], [0.15, -0.92, 0.72], [-0.49, 0.61, -1.32]]}, {"site": "C3", "mean": 1.27, "tensor": [[0.53, -0.29, 0.42], [-0.38, 0.95, -1.08], [0.31, -0.62, 2.34]]}, {"site": "O1", "mean": -1.42, "tensor": [[-1.03, 0.45, -0.21], [0.54, -1.89, 0.5], [-0.46, 0.94, -1.33]]}, {"site": "O2", "mean": -1.45, "tensor": [[-0.77, 0.02, -0.36], [0.11, -0.96, 0.87], [-0.04, 0.11, -2.63]]}]}, "ground_state": {"method": "r²SCAN", "program": "dft", "energy_above_hull_meV_per_atom": 223, "magnetic_order": "none"}, "run_times": {"this_property": ["HSE06 single point (28 atoms, 20 k-points): 18 s on 16 vCPUs (AMD EPYC).", "HSE06 DFPT permittivity and Born charges with their ground state (28 atoms, 20 k-points, further k-points of its own for the field's response): 69 s on 32 vCPUs (AMD EPYC).", "Together these used 42 vCPU-minutes."]}}